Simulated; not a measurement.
{"formula": "ZnS", "space_group": "R3m", "property": "point defect", "of": {"defect": "S vacancy", "site": ["S", "3a", 0, 0, 0.5834]}, "method": {"name": "DD-RSH-CAM supercell at one k-point, with the atoms held where r²SCAN left them after a search in PBEsol, and corrected for its size", "program": "VASP 6.6.1, with our DFT code for the band gap and the permittivities, and pydefect 0.10.1 for the correction", "known_error": "Seven anion vacancies' levels were 0.2 eV from measured ones on average."}, "notes": ["The remaining notes are on the crystal's structure and ground state.", "The gap in r²SCAN is typically 20 to 30% too narrow, by our tests."], "caution": "Some of these results are doubtful; see the notes after them.", "values": {"host_band_gap_eV": 4.14, "stable_charges": [2, 0, -1, -2], "transition_levels": [{"charges": "+2/0", "above_valence_band_eV": 1.97, "below_conduction_band_eV": 2.17}, {"charges": "0/-1", "above_valence_band_eV": 3.65, "below_conduction_band_eV": 0.49}, {"charges": "-1/-2", "above_valence_band_eV": 3.86, "below_conduction_band_eV": 0.28}]}, "structure": {"cell": {"a": 3.807, "c": 46.802}, "sites": [["Zn", "3a", 0, 0, 0], ["Zn", "3a", 0, 0, 0.1334], ["Zn", "3a", 0, 0, 0.2667], ["Zn", "3a", 0, 0, 0.4001], ["Zn", "3a", 0, 0, 0.5335], ["S", "3a", 0, 0, 0.0499], ["S", "3a", 0, 0, 0.1833], ["S", "3a", 0, 0, 0.3166], ["S", "3a", 0, 0, 0.45], ["S", "3a", 0, 0, 0.5834]], "relaxed_in": "r²SCAN", "starting_structure": "a measured one from the Crystallography Open Database"}, "ground_state": {"method": "r²SCAN", "program": "our DFT code", "energy_above_hull_meV_per_atom": 0, "magnetic_order": "none"}, "notes_on_the_results": {"notes": ["Charges from +2 to −2 were calculated, in a supercell of 70 atoms whose images lie 10.1 Å apart. There, at one k-point, VASP relaxed 15 defect structures with PBEsol, and then, with r²SCAN, the best at each charge that the defect held. A relaxation stops, often at its first step in the second functional, once it is predicted to gain under 4 meV more in the first or 8 meV in the second, and that gain is counted. One that runs out of steps may have up to 50 meV left. The size correction (after Kumagai and Oba) uses a static permittivity of 8.3 to 8.7 by axis. Of three sites it is on the one that is lowest at a charge of +2, by 0.03 and 0.04 eV in PBEsol. Its other charges were started only there, and on another site its levels may differ. Of the five sites that S has, only three were calculated.", "VASP then ran DD-RSH-CAM on five of the defect's structures and on the perfect cell, with the atoms held. Those are the states that were stable in r²SCAN or might become so, and the hybrid hasn't tested any other charge. The valence-band top is the perfect cell's highest level, moved by r²SCAN's step from its k-point to the true top, and the gap of 4.1 eV is DD-RSH-CAM's by our DFT code. DD-RSH-CAM's share of exact exchange falls from 100% at short range to 18% at long range, which is the inverse of the crystal's electronic permittivity, and is half way between at 0.4 Å.", "As the Fermi level rises through the gap, the defect's charge goes from +2 to 0, then −1, then −2. (+2/0) lies 1.97 eV above the valence-band top and 2.17 eV below the conduction-band bottom. It takes more than one electron at once (negative U), and there the charge +1 lies 0.29 eV higher. (0/−1) lies 3.65 eV above the valence-band top and 0.49 eV below the conduction-band bottom. (−1/−2) lies 3.86 eV above the valence-band top and 0.28 eV below the conduction-band bottom.", "Counting from the valence-band top, the study from r²SCAN's energies, in HSE06's gap of 3.4 eV, has (+2/0) at 1.58 eV; (0/−1) at 2.97 eV; (−1/−2) at 2.98 eV. That puts (+2/0) 1.84 eV, (0/−1) 0.45 eV and (−1/−2) 0.44 eV below HSE06's conduction-band bottom.", "At a charge of +2, its 4 nearest Zn (at first 2.33 Å away) move about 0.6 Å outwards. At a charge of 0, its 4 nearest Zn (at first 2.33 Å away) move by up to 0.5 Å outwards and 0.5 Å inwards. At a charge of −1, with one unpaired electron and 63% of the atoms' spin on four Zn, its 4 nearest Zn (at first 2.33 Å away) move about 0.45 Å inwards. At a charge of −2, its 4 nearest Zn (at first 2.33 Å away) move about 0.5 Å inwards.", "So near the conduction-band bottom, and at so high a charge, (−1/−2) may not lie in the gap at all, given the error of the correction for the cell's size.", "The charge −1 is stable by only 0.10 eV, which is within this method's error, so it may not be stable at all.", "Another form of this crystal is 2 meV per atom lower, so this one may be unstable to a distortion that this supercell can't hold."]}, "run_times": {"this_property": ["Our DFT code, r²SCAN DFPT permittivity and Born charges with their ground state (10 atoms, 100 k-points, 240-point k-mesh for the field's response in a reduced basis): 2.9 min on 16 vCPUs (AMD EPYC).", "Our DFT code, RPA@r²SCAN dielectric matrix at one q-point with its ground state (10 atoms, 4 k-points, 817 empty bands, 150 eV screening cutoff): 13 s on 16 vCPUs (AMD EPYC).", "Our DFT code, DD-RSH-CAM single point (10 atoms, 64 k-points): 29 s on 16 vCPUs (AMD EPYC).", "Our DFT code, r²SCAN single point (10 atoms, 64 k-points): 6 s on 4 vCPUs (Intel Xeon).", "Our DFT code, HSE06 single point (10 atoms, 64 k-points): 31 s on 16 vCPUs (Intel Xeon).", "Our DFT code, r²SCAN single point with band energies (10 atoms, 121 k-points, bands at 4 k-points): 17 s on 4 vCPUs (Intel Xeon).", "Our DFT code, r²SCAN DFPT Γ-point phonons, permittivity and Born charges with their ground state (10 atoms, 100 k-points, 240-point k-mesh for the field's response in a reduced basis): 8.2 min on 16 vCPUs (Intel Xeon).", "pydefect, finite-size charge corrections, 20 runs: 2 to 3 s each on 4 vCPUs (AMD EPYC), summing to 49 s.", "Its runs, timed or not, include those on the perfect crystal, and the semilocal search for the defect's structures."]}}